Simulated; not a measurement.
{"formula": "Tb7FeI12", "space_group": "R-3", "property": "magnetic ground state among collinear orders", "method": {"name": "r²SCAN+rVV10", "program": "our DFT code", "known_error": "On insulators without a U in our tests, it told rightly whether a magnet has a net moment or is an antiferromagnet in 124 of 135, missed measured ordered moments by 0.4 μB on average, and gave an order to 9 of 22 that really have none. Its competing phases and elements may have used one too. Put on one zero, their energies agreed within 0.13 meV per atom in nine of ten, but about one magnetic run in fifty ended in another state."}, "notes": ["The moments are spins alone, and a site's is that within a sphere whose radius is about 0.4 of its atom's shortest bond.", "A label such as Tb2 counts that element's sites, in the structure's order.", "Tb is calculated as trivalent, with its 4f electrons held in the core, so their moment and levels are left out. Its PAW file is pslibrary's, regenerated with an added f projector that was set by agreement with VASP.", "The ground state leaves out spin–orbit coupling, which may narrow or close its gap.", "Without a U, the gap in r²SCAN+rVV10 of a compound with moments on an open d shell can be several times too narrow."], "caution": "Some of these results are doubtful; see the notes after them.", "structure": {"cell": {"a": 15.364, "c": 10.686}, "sites": [["Tb", "3a", 0, 0, 0], ["Tb", "18f", 0.0435, 0.1569, 0.3632], ["Fe", "3b", 0, 0, 0.5], ["I", "18f", 0.0168, 0.5872, 0.1616], ["I", "18f", 0.0509, 0.1815, 0.838]], "relaxed_in": "r²SCAN+rVV10", "starting_structure": "a calculated one from the Materials Project"}, "values": {"magnetic_order_without_4f_moments": "ferrimagnetic", "kind_of_order_is_decided_in_this_method": false, "net_moment_without_4f_moments_μB_per_formula_unit": 1.0, "magnetisation_without_4f_moments_T": 0.016, "site_moments_without_4f_moments_μB": {"Tb2": 0.07, "Fe": -0.64}, "list_of_orders_from_another_structure_or_filling": [{"order": "spins opposed in 2/3 of the Fe–Fe pairs at 9.56 Å", "energy_meV_per_magnetic_atom": -1.1}, {"order": "spins opposed in 1/3 of the Fe–Fe pairs at 9.56 Å", "energy_meV_per_magnetic_atom": -0.6}, {"order": "spins opposed in all of the Fe–Fe pairs at 9.56 Å", "energy_meV_per_magnetic_atom": -0.2}, {"order": "parallel spins on Fe", "energy_meV_per_magnetic_atom": 0}]}, "ground_state": {"method": "r²SCAN+rVV10", "program": "our DFT code", "energy_above_hull_meV_per_atom": 0}, "notes_on_the_results": {"notes": ["By their coarse meshes of k-points, the list's energies can be several meV off.", "The runs in the list of orders had another structure, spin state or filling of the orbitals than the ground state, so their energies don't measure the coupling of its spins.", "The magnetic order is undecided, since the lowest states are too close to rank with confidence. One of them has opposed spins and no net moment, and the values are for another. The largest moments, on Fe, are outweighed by an opposed spin that is spread over the other atoms and between them.", "This is the lowest state found from ten collinear starts. The list's distances and energies, per Fe, are from rougher runs with fewer k-points, on the structure to which parallel spins first relaxed. With the two compared states relaxed and with the full k-points, the best other state whose large spins aren't parallel lies 0.4 meV per Fe higher. The gap depends on the order: in r²SCAN+rVV10 and on the same k-points, another state, with opposed spins and no net moment, has a gap that is 0.07 eV wider. The list leaves out the state without moments, which lies at +142.", "Parallel spins gain 24 meV per Fe on leaving the crystal's symmetry, under which the electrons share a degenerate level's orbitals equally. That comes from filling some of those orbitals rather than others, together with the distortion, and mostly from the filling if the atoms hardly move.", "A distortion to a lower symmetry strains the crystal by up to 0.5% and shifts atoms by up to 0.07 Å, which is averaged out in the structure that is given.", "Its bands and formation energy have no values with spin–orbit coupling, since VASP, which has to add it for this crystal, doesn't find our DFT code's moments in r²SCAN."]}}